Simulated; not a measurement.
{"formula": "ZnMn3O7·3H2O", "space_group": "R-3", "property": "electronic permittivity and Born charges", "method": {"name": "HSE06 perturbation theory, with the ions held, on the structure from r²SCAN+U+rVV10 (U = 1.7 eV on Mn), in its magnetic order", "program": "dft", "known_error": "In our tests of HSE06 on 15 magnetic insulators, beside four in which it gave no value or didn't finish, the electronic permittivity was typically 6% from the measured one, and no crystal's mean error was much over 10%, except in two compounds of Eu, whose values were 20 and 51% too high, but no tested crystal was molecular or hydrogen-bonded or was made of layers or chains."}, "notes": ["The indices and the reflectance, at normal incidence, hold well below the gap and above the vibrations, and the polarisability is by Clausius and Mossotti's relation. A single permittivity is a mean over directions, and the single index and the reflectance follow from the mean electronic permittivity. The principal indices are listed lowest first, and the birefringence is their spread.", "Tensors have x along a and y in the plane of a and b, and a Born tensor is that of the atom at its site's listed position, with a row for each direction of the field. An element's sites are numbered in the structure's order.", "The structure's stability wasn't tested in HSE06.", "The remaining notes are on the crystal's structure and ground state.", "In our tests on oxides, the gap in r²SCAN with a U missed measured ones by 0.5 eV on average, and was about as often too wide as too narrow.", "r²SCAN+U+rVV10 can choose the wrong magnetic order, or give one to a crystal that really has none."], "caution": "The crystal's structure or ground state is in some doubt; see the notes after the results.", "structure": {"cell": {"a": 7.527, "c": 20.405}, "sites": [["Zn", "6c", 0, 0, 0.1015], ["Mn", "18f", 0.0514, 0.2435, 0.666], ["O", "6c", 0, 0, 0.2871], ["O", "18f", 0.0445, 0.2389, 0.3812], ["O", "18f", 0.0544, 0.2595, 0.9488], ["O", "18f", 0.0647, 0.2493, 0.1649], ["H", "18f", 0.0221, 0.7121, 0.5215], ["H", "18f", 0.0032, 0.7739, 0.7925]], "relaxed_in": "r²SCAN+U+rVV10 (U = 1.7 eV on Mn)", "starting_structure": "a measured one from the Crystallography Open Database"}, "values": {"electronic_permittivity": 4.64, "refractive_index": 2.15, "principal_refractive_indices": [1.767, 2.323, 2.323], "birefringence": 0.557, "reflectance_below_the_gap": 0.134, "electronic_polarisability_Å3_per_formula_unit": 21.8, "electronic_permittivity_tensor": [[5.4, 0, 0], [0, 5.4, 0], [0, 0, 3.12]], "born_charges_e": [{"site": "Zn", "mean": 2.6, "tensor": [[2.52, 0.02, 0], [-0.02, 2.52, 0], [0, 0, 2.75]]}, {"site": "Mn", "mean": 4.11, "tensor": [[6.11, -0.32, 0.76], [-0.31, 4.81, -0.13], [0.33, -0.07, 1.41]]}, {"site": "O1", "mean": -2.16, "tensor": [[-2.8, 0.14, 0], [-0.14, -2.8, 0], [0, 0, -0.87]]}, {"site": "O2", "mean": -2.16, "tensor": [[-2.71, -0.02, 0.05], [0.08, -2.92, -0.06], [0.08, -0.05, -0.85]]}, {"site": "O3", "mean": -2.11, "tensor": [[-3.17, -0.56, 0.23], [-0.57, -1.78, -0.58], [0.12, -0.31, -1.38]]}, {"site": "O4", "mean": -1.23, "tensor": [[-1.1, -0.01, -0.07], [0.04, -1.03, -0.09], [0.09, -0.11, -1.57]]}, {"site": "H1", "mean": 0.62, "tensor": [[0.75, 0.12, -0.16], [0.13, 0.41, 0.03], [-0.08, 0.05, 0.7]]}, {"site": "H2", "mean": 0.63, "tensor": [[0.45, 0.04, -0.07], [-0.03, 0.36, 0.01], [-0.23, -0.05, 1.07]]}]}, "ground_state": {"method": "r²SCAN+U+rVV10", "program": "dft", "energy_above_hull_meV_per_atom": 0, "magnetic_order": "ferromagnetic", "kind_of_order_is_decided_in_this_method": false}, "notes_on_the_results": {"notes": ["The remaining notes are on the crystal's structure and ground state.", "The magnetic order is undecided, since the lowest states are too close to rank with confidence.", "The gap depends on the order: in r²SCAN+U+rVV10 and on the same k-points, another state, with opposed spins and no net moment, has a gap that is 0.07 eV wider."]}, "run_times": {"this_property": ["HSE06 single point (40 atoms, 16 k-points, spin-polarised): 24 s on 16 vCPUs (AMD EPYC).", "HSE06 DFPT permittivity and Born charges with their ground state (40 atoms, 16 k-points, further k-points of its own for the field's response, spin-polarised): 6.3 min on 32 vCPUs (Intel Xeon).", "Together these used 3.5 vCPU-hours."]}}